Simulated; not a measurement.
{"formula": "BaTiV2O8", "space_group": "C2/m", "property": "band gap under pressure", "method": {"name": "r²SCAN, from cells of slightly less and more volume with the shape and atoms relaxed, at 0 K", "program": "dft", "known_error": "In our tests of r²SCAN on nine mostly stiff crystals without moments, the gap's dE/d ln V was on average 1.0 eV from the measured one and its dE/dP 7 meV per GPa, though a soft crystal's error per GPa can be many times that."}, "notes": ["The remaining notes are on the crystal's structure and ground state.", "In our tests on thirteen oxides of pentavalent V, the gap in r²SCAN was from 13% narrower than the measured one to 30% wider, and more often wider."], "structure": {"cell": {"a": 8.729, "b": 5.576, "c": 7.579, "beta": 93.56}, "sites": [["Ba", "2a", 0, 0, 0], ["Ti", "2c", 0, 0, 0.5], ["V", "4i", 0.369, 0, 0.7093], ["O", "4i", 0.2172, 0, 0.5583], ["O", "4i", 0.3131, 0, 0.9141], ["O", "8j", 0.0224, 0.2419, 0.3158]], "relaxed_in": "r²SCAN", "starting_structure": "a guess, made by putting other elements into another crystal's structure, and relaxing or resizing it with learned potentials"}, "values": {"gap_slope_with_pressure_meV_per_GPa": 41.3, "gap_slope_with_log_volume_eV": -1.8, "least_direct_gap_slope_with_log_volume_eV": -2.3, "hydrostatic_bulk_modulus_GPa": 43.7}, "ground_state": {"method": "r²SCAN", "program": "dft", "energy_above_hull_meV_per_atom": 0, "band_gap_eV": 2.77, "magnetic_order": "none"}, "notes_on_the_results": {"notes": ["With 2% less and more volume (steps of 0.02 in ln V), and the shape and atoms relaxed, the pressure changes by +0.87 and −0.88 GPa, which is a bulk modulus of 43.7 GPa. Each 1% of volume changes a by 0.74%, b by 0.04% and c by 0.18%, and the angles too.", "The r²SCAN gap changes by +36 meV when squeezed and by −36 meV when stretched, so dE/d ln V is −1.80 eV and dE/dP is 41.3 meV per GPa.", "The least direct gap changes by +45 meV when squeezed and by −47 meV when stretched, so its dE/d ln V is −2.30 eV and its dE/dP is 52.7 meV per GPa."]}, "run_times": {"this_property": ["r²SCAN relaxation in a fixed cell, 7 runs (12 atoms, 196 k-points): from 9 s (3 steps) to 14 s (6 steps) on 16 vCPUs (AMD EPYC), summing to 80 s.", "r²SCAN single point with band energies, 3 runs (12 atoms, 48 k-points): from 13 s (bands at 50 k-points) to 14 s (bands at 56 k-points) on 4 vCPUs (AMD EPYC), summing to 41 s.", "Together these used 24 vCPU-minutes."]}}